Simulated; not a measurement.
{"formula": "Nb6Ru5Cu", "space_group": "Immm", "property": "electric field gradients and quadrupole couplings", "method": {"name": "r²SCAN", "program": "dft", "known_error": "In our tests on 74 crystals, 83 quadrupole couplings of various elements lay typically 10% from the measured ones, and within 25% four times in five, though small ones can be far off."}, "notes": ["The gradients are for atoms at rest. Vzz is the tensor's principal value of largest size. A coupling is the size of eQVzz/h, for the isotope's tabulated quadrupole moment Q (Stone, IAEA, INDC(NDS)-0833, 2021). A site's number counts its element's sites in the structure's order."], "caution": "Some of these results are doubtful; see the notes after them.", "structure": {"cell": {"a": 4.238, "b": 6.959, "c": 12.735}, "sites": [["Nb", "4g", 0, 0.2459, 0], ["Nb", "8l", 0, 0.2537, 0.3338], ["Ru", "2b", 0, 0.5, 0.5], ["Ru", "4i", 0, 0, 0.1719], ["Ru", "4j", 0.5, 0, 0.3421], ["Cu", "2c", 0.5, 0.5, 0]], "relaxed_in": "r²SCAN", "starting_structure": "a calculated one from the Alexandria database"}, "values": {"sites": {"Nb1": {"Vzz_1e21_V_per_m2": 0.61, "asymmetry": 0.02, "isotope": "93Nb", "quadrupole_coupling_size_MHz": 4.74, "highest_NQR_line_MHz": 0.79}, "Nb2": {"Vzz_1e21_V_per_m2": 1.63, "asymmetry": 0.24, "isotope": "93Nb", "quadrupole_coupling_size_MHz": 12.6, "highest_NQR_line_MHz": 2.09}, "Ru1": {"Vzz_1e21_V_per_m2": null}, "Ru2": {"Vzz_1e21_V_per_m2": 3.6, "asymmetry": 0.03, "isotope": "101Ru", "quadrupole_coupling_size_MHz": 40.1, "highest_NQR_line_MHz": 12.0}, "Ru3": {"Vzz_1e21_V_per_m2": 3.37, "asymmetry": 0.39, "isotope": "101Ru", "quadrupole_coupling_size_MHz": 37.5, "highest_NQR_line_MHz": 10.9}, "Cu": {"Vzz_1e21_V_per_m2": 1.73, "asymmetry": 0.14, "Vzz_axis": "along b", "isotope": "63Cu", "quadrupole_coupling_size_MHz": 9.19, "highest_NQR_line_MHz": 4.61}}}, "ground_state": {"method": "r²SCAN", "program": "dft", "energy_above_hull_meV_per_atom": 102, "magnetic_order": "none"}, "notes_on_the_results": {"notes": ["In 10²¹ V/m², Vzz comes out as +0.48 (asymmetry 0.94) at Ru1. That isn't given as a value, since it changes much with the k-points.", "By Löwdin's projections, Cu's d orbitals hold 9.63 electrons, and dxy + dx²−y² − (dxz + dyz)/2 − dz² is 0.00, with z along the axis of Vzz. These counts move charge from anions to cations, so they compare only between sites with like neighbours, and to about 0.03 electron. A positive imbalance makes Vzz more positive, but uneven p orbitals, which aren't counted, often outweigh it.", "At Nb1, Nb2, Ru2 and Ru3, a coarser mesh of k-points may change the gradient by up to a quarter, or by 0.04 × 10²¹ V/m² where it is small.", "Where the asymmetry is near 1, Vzz's sign and axis say little."]}, "run_times": {"this_property": ["r²SCAN single point with electric field gradients, 2 runs (12 atoms): 16 s (480 k-points) and 28 s (1,080 k-points) on 16 vCPUs (Intel Xeon).", "r²SCAN single point (12 atoms, 480 k-points): 13 s on 16 vCPUs (Intel Xeon).", "Together these used 15 vCPU-minutes."]}}